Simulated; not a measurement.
{"formula": "Sc2Mg2Zn15", "space_group": "R-3m", "property": "plasma frequency and Fermi velocity", "method": {"name": "r²SCAN", "program": "The DFT code and BoltzTraP2 26.3.1", "known_error": "In our tests on 28 metals, its plasma frequencies missed the measured ones by 13% in the median and were mostly too high, most of all in the magnets Fe and FeSn, at 1.7 and 2.6 times the measured."}, "notes": ["BoltzTraP2 interpolated the bands from 552 irreducible k-points. The sums over the Fermi surface are at 300 K, without spin–orbit coupling. The plasma frequency is Drude's, unscreened. All electrons are taken to have one mean free path λ, which isn't calculated. Correlations that make electrons heavier are left out."], "structure": {"cell": {"a": 8.86, "c": 12.977}, "sites": [["Sc", "6c", 0, 0, 0.3441], ["Mg", "6c", 0, 0, 0.106], ["Zn", "9d", 0.5, 0, 0.5], ["Zn", "18f", 0.3019, 0, 0], ["Zn", "18h", 0.1599, 0.8401, 0.4839]], "relaxed_in": "r²SCAN", "starting_structure": "a calculated one from the Alexandria database"}, "values": {"plasma_frequency_eV": 4.13, "rms_fermi_velocity_1e5_m_per_s": 6.22, "resistivity_times_mean_free_path_1e-16_ohm_m2": 19.1, "lowest_plasma_frequency_eV": 4.04, "highest_plasma_frequency_eV": 4.3, "resistivity_times_mean_free_path_along_best_axis_1e-16_ohm_m2": 18.5, "resistivity_times_mean_free_path_along_worst_axis_1e-16_ohm_m2": 19.5}, "ground_state": {"method": "r²SCAN", "program": "dft", "energy_above_hull_meV_per_atom": 38, "magnetic_order": "none"}, "notes_on_the_results": {"notes": ["The plasma frequency is 4.04 eV in the ab plane and 4.30 along c, with a root mean square of 4.13. On their own k-mesh, these sums have 0.26 states per eV and atom at the Fermi level.", "The resistivity times λ is 19.5 × 10⁻¹⁶ Ω m² in the ab plane and 18.5 along c, with a harmonic mean of 19.1."]}, "run_times": {"this_property": ["r²SCAN single point with band energies, 7 runs (19 atoms, 175 k-points): from 12 s (bands at 44 k-points) to 58 s (bands at 552 k-points) on 16 vCPUs (AMD EPYC), summing to 3.5 min.", "BoltzTraP2, band interpolation and Boltzmann transport, 4 runs (19 atoms, 6 bands): from 3 s (44 irreducible k-points) to 7 s (552 irreducible k-points) on 4 vCPUs (AMD EPYC), summing to 20 s.", "Together these used 58 vCPU-minutes."]}}